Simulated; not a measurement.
{"formula": "Sr2MnNbO6", "space_group": "I4/m", "property": "band gap", "method": {"name": "HSE06, without phonons or spin–orbit coupling", "program": "dft", "known_error": "In our tests on 44 magnetic insulators of 3d metals, HSE06 missed the measured gap, mostly an edge of absorption, by 0.7 eV on average, and was usually too wide."}, "notes": ["Whether the gap is direct is judged in the zone of the magnetic cell, which is twice as large as the crystal's primitive cell and folds its bands.", "HSE06 can hold up moments and open a false gap in a compound that is really a metal, as many with one d electron or a mixed valence are.", "The remaining notes are on the crystal's structure and ground state.", "r²SCAN+U can choose the wrong magnetic order, or give one to a crystal that really has none."], "caution": "The crystal's structure or ground state is in some doubt; see the notes after the results.", "values": {"band_gap_eV": 1.77, "gap_type": "indirect", "least_direct_gap_eV": 2.34, "sizes_of_the_largest_moments_within_atomic_spheres_μB": {"Mn": 3.27}}, "structure": {"cell": {"a": 5.675, "c": 7.766}, "sites": [["Sr", "4d", 0, 0.5, 0.25], ["Mn", "2a", 0, 0, 0], ["Nb", "2b", 0, 0, 0.5], ["O", "4e", 0, 0, 0.243], ["O", "8h", 0.223, 0.2899, 0]], "relaxed_in": "r²SCAN+U (U = 1.7 eV on Mn)", "starting_structure": "a calculated one from the Materials Project"}, "ground_state": {"method": "r²SCAN+U", "program": "dft", "energy_above_hull_meV_per_atom": 9, "band_gap_eV": 0.33, "magnetic_order": "antiferromagnetic"}, "notes_on_the_results": {"notes": ["The remaining notes are on the crystal's structure and ground state.", "The crystal lies 9 meV per atom above another structure of this formula, one from the Materials Project in space group P2_1/m."]}, "run_times": {"this_property": ["HSE06 single point with band energies (20 atoms, 30 k-points, bands at 3 k-points, spin-polarised): 70 s on 16 vCPUs (AMD EPYC)."]}}